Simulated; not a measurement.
{"formula": "K2CuHCl6", "space_group": "P2_1/c", "property": "Bader charges", "method": {"name": "r²SCAN+rVV10, with Bader's analysis of the density", "program": "our DFT code", "known_error": "In our tests on over 100 crystals, our DFT code's and VASP's mean charges of an element differed by 0.01 e in the median, and by about 0.3 e at most, in perchlorates, where our DFT code's match a calculation with all the electrons."}, "notes": ["Sites are numbered by element in the order of the structure's list, and are given only where an element's atoms differ by 0.05 e or more.", "A Bader charge is not an oxidation state: in a salt it's usually smaller, and in an alloy it also counts how the atoms share the space.", "Our own script averages the atoms' charges, and gives any maximum of the density on a bond between two like atoms of a non-metal or metalloid to those atoms."], "caution": "The crystal's structure or ground state is in some doubt; see the notes after the results.", "structure": {"cell": {"a": 7.643, "b": 6.255, "c": 11.363, "beta": 116.61}, "sites": [["K", "4e", 0.2637, -0.0132, 0.7656], ["Cu", "2a", 0, 0, 0], ["H", "2d", 0.5, 0, 0.5], ["Cl", "4e", 0.1431, 0.4899, 0.7129], ["Cl", "4e", 0.158, 0.2193, 0.4939], ["Cl", "4e", 0.4021, 0.6995, 0.0312]], "relaxed_in": "r²SCAN+rVV10", "starting_structure": "a calculated one from the Alexandria database"}, "values": {"mean_charges_e": {"K": 0.88, "Cu": 0.99, "H": 0.42, "Cl": -0.53}, "charges_of_unlike_sites_e": {"Cl1": -0.51, "Cl2": -0.48, "Cl3": -0.6}, "mean_basin_volumes_Å3": {"K": 21.6, "Cu": 12.0, "H": 2.6, "Cl": 30.3}}, "ground_state": {"method": "r²SCAN+rVV10", "program": "our DFT code", "energy_above_hull_meV_per_atom": 28, "magnetic_order": "none"}, "notes_on_the_results": {"notes": ["The remaining notes are on the crystal's structure and ground state.", "At its size, the gap in r²SCAN+rVV10 is typically 20 to 40% too narrow, by our tests, and can be under half the real one."]}, "run_times": {"this_property": ["Our DFT code, r²SCAN+rVV10 single point with Bader charges (20 atoms, 80 k-points): 18 s on 16 vCPUs (Intel Xeon)."]}}